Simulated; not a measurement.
{"formula": "K3CrBrF6", "space_group": "Pbam", "property": "relaxed structure and formation energy", "method": {"name": "r²SCAN+U (U = 1 eV on Cr)", "program": "dft", "known_error": "On oxides and halides with a U in our tests, it missed measured formation enthalpies by 0.03 eV per atom and volumes by 1% on average. Its competing phases and elements may have used any of our builds. Put on one zero, their energies agreed within 0.13 meV per atom in nine of ten, but about one magnetic run in fifty ended in another state."}, "notes": ["The hull is built from a list of measured and predicted phases of these elements, in the same method. Most of those were relaxed by a learned potential and then loosely by DFT, which in a few left the potential's cell as it was.", "The energies of the metals with a U, and of O₂, F₂ and Cl₂, each have a shift that is fitted to measured formation enthalpies.", "In our tests on fluorides of Cr and Co, the method favoured the metal's higher valence by about 0.2 eV per metal atom, which bears on the energy above the hull.", "A label such as K1 counts that element's sites, in the structure's order.", "The formation energy is relative to bcc K, Cr's fitted energy, solid Br₂ and F₂'s fitted energy.", "Our list of phases has no other structure of this formula, so none was compared.", "In our tests on five chlorides and bromides, the gap in r²SCAN with a U was up to 1.5 eV too narrow. We have tested no fluoride, whose gap may be several eV too narrow.", "r²SCAN+U can choose the wrong magnetic order, or give one to a crystal that really has none.", "With a U, an order of the d orbitals can distort a crystal far more than it really does."], "caution": "Some of these results are doubtful; see the notes after them.", "structure": {"cell": {"a": 8.233, "b": 8.282, "c": 6.056}, "sites": [["K", "2a", 0, 0, 0], ["K", "4h", 0.1585, 0.3404, 0.5], ["Cr", "2c", 0, 0.5, 0], ["Br", "2b", 0, 0, 0.5], ["F", "4g", 0.1557, 0.3438, 0], ["F", "8i", 0.1099, 0.6083, 0.2198]], "relaxed_in": "r²SCAN+U (U = 1 eV on Cr)", "before_relaxation": {"source": "a calculated one from the Open Quantum Materials Database", "space_group": "P4/mbm", "cell": {"a": 7.907, "c": 5.846}, "sites": [["K", "2a", 0, 0, 0], ["K", "4h", 0.1661, 0.6661, 0.5], ["Cr", "2d", 0, 0.5, 0], ["Br", "2b", 0, 0, 0.5], ["F", "4g", 0.1646, 0.6646, 0], ["F", "8k", 0.3847, 0.8847, 0.2281]]}}, "values": {"formation_energy_eV_per_atom": -2.748, "energy_above_hull_meV_per_atom": 91, "band_gap_eV": 1.05, "gap_is_direct": false, "least_direct_gap_eV": 1.1, "density_g_per_cm3": 2.92, "volume_Å3_per_atom": 18.77, "magnetic_order": "ferromagnetic", "kind_of_order_is_decided_in_this_method": false, "net_moment_μB_per_formula_unit": 2.0, "dimensions_of_bonding": 3, "is_polar": false, "nearest_neighbours_Å": {"Cr–F": 1.82, "K–F": 2.82, "K–Br": 3.03}, "neighbours": {"K1": "2 Br at 3.03 Å and 4 F at 3.12 Å [KBr₂F₄ octahedron, uneven bonds; 8 more F at 3.59 to 3.62 Å]", "K2": "8 F (4 at 2.82, 2 at 3.03 and 2 at 3.20 Å) and 2 Br at 3.11 Å", "Cr": "6 F (2 at 1.82 and 4 at 1.84 Å) [CrF₆ octahedron]", "Br": "6 K (2 at 3.03 and 4 at 3.11 Å)", "F1": "1 Cr at 1.82 Å and 4 K (2 at 3.03 and 2 at 3.12 Å)", "F2": "1 Cr at 1.84 Å and 3 K (2 at 2.82 and 1 at 3.20 Å)"}, "shortest_distances_of_other_pairs_Å": {"K–Cr": 3.55, "K–K": 3.71}, "lowest_mixture_of_other_formulas": [{"formula": "K3CrF6", "space_group": "P2_1/c", "share_of_atoms": 0.909, "formation_energy_eV_per_atom": -3.123, "structure_is_by_analogy": true}, {"formula": "Br2", "share_of_atoms": 0.091}], "energy_above_that_mixture_meV_per_atom": 91}, "notes_on_the_results": {"notes": ["DFT reaches this structure both by itself and after a learned potential has taken the relaxation's first steps. No distortion of lower symmetry was looked for, except any that an order of spins or orbitals brings, so the crystal may be unstable against one.", "The lowest orders that were compared lie within 1 meV per magnetic atom of each other, so in this method the crystal would order only below about 10 K, if at all, unless other pairs of spins couple more strongly.", "The crystal's structure is within 0.1 Å of space group P4/mbm.", "The crystal's relaxation began in space group P4/mbm with 22 atoms in the primitive cell, and didn't keep that symmetry.", "The magnetic order is undecided, since the lowest states are too close to rank with confidence.", "Occupations of the d shells' natural orbitals, out of 1 for each spin, with U = 1 eV on Cr: Cr, majority 0.97 × 2, 0.34, 0.33, 0.27 and minority 0.29, 0.28, 0.19, 0.15 × 2.", "The electrons with a U may settle in several states, and this is the lowest that a search found in this cell. The orbitals with a U have less symmetry than the starting structure, and the atoms were free to follow.", "The band gap is indirect, from the zone-boundary point k = (0.5, 0.5, 0) to Γ. Both edges of the gap belong to the majority spin. The least direct gap within one spin lies at a point near k = (0.25, 0, 0). Here k is in the reciprocal axes of the conventional cell."]}, "run_times": {"relaxation_and_ground_state": ["The learned potential PET-OMat, first guess at the structure, which DFT may not use (22 atoms): 14 s on 4 vCPUs (AMD EPYC).", "r²SCAN+U single point, 15 runs (spin-polarised): from 24 s (22 atoms, 3×3×3 k-mesh, light settings) to 84 s (22 atoms, 24 k-points) on 4 vCPUs (Intel Xeon), summing to 13 min.", "r²SCAN+U single point, 2 runs (44 atoms, spin-polarised): 17 s (8 k-points, light settings) and 67 s (54 k-points) on 16 vCPUs (Intel Xeon).", "r²SCAN+U search for the lowest filling of the orbitals, 5 runs (22 atoms, 8 k-points, spin-polarised, light settings): 66 s to 8.8 min each on 4 vCPUs (Intel Xeon), summing to 27 min.", "r²SCAN+U relaxation, 8 runs (22 atoms, spin-polarised): from 13 s (24 k-points, 2 steps) to 71 s (108 k-points, 2 steps) on 16 vCPUs (Intel Xeon), summing to 4.0 min.", "r²SCAN+U single point (22 atoms, 16 k-points, light settings): 3.9 min on 4 vCPUs (Intel Xeon).", "r²SCAN+U single point with band energies, 2 runs (22 atoms, 108 k-points, spin-polarised): 29 s (bands at 35 k-points) and 44 s (bands at 15 k-points) on 16 vCPUs (Intel Xeon).", "Together these used 4.8 vCPU-hours."]}}